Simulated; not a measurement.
{"property": "migration barrier of a dopant or an impurity", "host": "TaN", "host_structure": "WC-type", "guest": "F", "defect": "interstitial F", "definition": "The highest point of the lowest path that was found on which the guest can travel without end in at least one direction, counted from the defect's lowest form (a form is a relaxed local minimum). As for diffusion in equilibrium, the path needn't pass through that form, though a guest that starts there has to get out of it first. The guest may take a host atom's site while that atom stays beside it (within 3.3 Å for the lowest form, unless the path has a lower one, and about 4.7 Å on the way). It leaves out the energy to form the defect, and any trapping at others.", "method": "Plane-wave PAW DFT in our DFT code, on the host's r²SCAN lattice, with the supercell fixed and all atoms free. Forms were relaxed from many starts and joined by climbing-image elastic bands, in r²SCAN at 420 eV, in 96 sites with 2×2×2 k-points. In all it took 19 relaxations and 13 bands in r²SCAN. r²SCAN's barrier is from single points on the deciding structures, at 520 eV with 5×5×4 k-points. It has no spin polarisation. There is no zero-point, thermal, spin–orbit or added dispersion term.", "known_errors": "r²SCAN missed 13 measured barriers of H, C, N and O in elemental metals by 0.18 eV on average (at worst 0.60 too high). No compound was checked. The search can miss a lower form or path. A second one, with other random starts and twice the effort, moved 3 of 97 barriers by over 0.1 eV. VASP, on the same structures, came within 0.02 eV of 18 r²SCAN barriers of closed-shell defects in hosts with a gap, on average, and 0.11 at worst.", "doubts": ["Some of these results are doubtful; see the notes after them."], "migration_barrier_eV": {"r2SCAN": 3.8}, "r2SCAN_barrier_is_for_travel": "along [0 0 1]", "directions": {"about": "These are r²SCAN's as relaxed, and those by extent count from form A. Directions and planes are in the conventional cell, and stand for their equivalents, which together may span more dimensions than one path does. All but the lowest had a lighter search, and so are upper bounds.", "r2SCAN_barriers_by_extent_of_travel_eV": {"along [0 0 1]": 3.79, "in all three dimensions": 4.88}}, "path": {"about": "Structures and energies here are r²SCAN's as relaxed, before the final single points, and energies count from form A. A letter stands for all of a form's copies by symmetry, and a hop may be taken either way. Up to five of the lowest forms are listed, with those on the path. Other atoms than those named may lie well off their sites.", "forms": {"A": {"r2SCAN_energy_eV": 0.0, "is": "F between the sites. Nearest to the guest are 3 Ta at 1.91 Å and 6 N at 2.32 Å."}, "B": {"r2SCAN_energy_eV": 3.85, "is": "F 0.4 Å from a site of N, with a displaced N atom 2.2 Å from it. Nearest to the guest are 4 Ta at 1.99 to 2.31 Å and 1 N at 2.16 Å."}, "C": {"r2SCAN_energy_eV": 7.02, "is": "F on a site of N, with a displaced N atom 2.9 Å from it. Nearest to the guest are 6 Ta at 2.28 to 2.36 Å."}}, "hops": [{"hop": 1, "between": ["A", "A"], "largest_moves": "F by 2.9 Å", "r2SCAN_energies_along_it_eV": [0.0, 0.46, 2.41, 3.79, 2.83, 1.25, 0.29, 0.0], "is_the_highest": true}], "a_sequence_of_hops_that_repeats": [1], "at_the_highest_saddle": "Nearest to the guest are 3 N at 2.01 Å and 6 Ta at 2.25 Å."}, "r2SCAN_as_relaxed_by_sites_in_the_supercell_eV": {"96": 3.79}, "structures": {"about": "The cells are the host's r²SCAN ones. The atoms are those within 4.5 Å of the guest, in Å from it, as r²SCAN relaxed them. The saddle needn't lie beside the lowest form.", "space_group": "P-6m2 (187)", "conventional_cell_ang": [[2.936, 0.0, 0.0], [-1.468, 2.543, 0.0], [0.0, 0.0, 2.885]], "supercell_ang": [[0.0, -10.171, 0.0], [-8.808, 5.085, 0.0], [0.0, 0.0, -11.538]], "lowest_form": ["F 0.00 0.00 0.00", "Ta -1.65 -0.95 0.00", "Ta 0.00 1.91 0.00", "Ta 1.65 -0.96 0.00", "N -1.54 0.89 -1.49", "N 1.54 0.89 -1.49", "N 0.00 -1.78 -1.49", "N 1.54 0.89 1.49", "N -1.54 0.89 1.49", "N 0.00 -1.78 1.49", "Ta 0.00 1.70 -2.88", "Ta -1.47 -0.85 -2.88", "Ta 1.47 -0.85 -2.88", "Ta 0.00 1.70 2.89", "Ta 1.47 -0.85 2.89", "Ta -1.47 -0.85 2.89", "Ta -2.94 1.70 0.00", "Ta 2.94 1.70 0.00", "Ta 0.00 -3.40 0.00", "N -2.97 -1.71 -1.45", "N 0.00 3.43 -1.45", "N 2.97 -1.72 -1.45", "N 0.00 3.43 1.45", "N -2.97 -1.71 1.45", "N 2.97 -1.72 1.45", "Ta -2.94 1.70 -2.89", "Ta 2.94 1.70 -2.89", "Ta 0.00 -3.40 -2.89", "Ta 2.94 1.70 2.90", "Ta -2.94 1.70 2.90", "Ta 0.00 -3.40 2.90"], "highest_saddle": ["F 0.00 0.00 0.00", "N 0.00 -2.01 0.00", "N -1.74 1.00 0.00", "N 1.74 1.00 0.00", "Ta -1.51 -0.87 -1.43", "Ta -1.51 -0.87 1.43", "Ta 0.00 1.74 1.43", "Ta 1.51 -0.87 1.43", "Ta 1.51 -0.87 -1.43", "Ta 0.00 1.74 -1.43", "N 1.48 0.85 -2.86", "N 1.48 0.85 2.86", "N -1.48 0.85 2.86", "N 0.00 -1.71 -2.86", "N 0.00 -1.71 2.86", "N -1.48 0.85 -2.86", "N 2.94 -1.70 0.00", "N 0.00 3.40 0.00", "N -2.94 -1.70 0.00", "Ta 0.00 -3.45 -1.45", "Ta -2.99 1.73 1.45", "Ta 0.00 -3.45 1.45", "Ta -2.99 1.73 -1.45", "Ta 2.99 1.73 1.45", "Ta 2.99 1.73 -1.45", "N 2.93 -1.69 2.88", "N 0.00 3.39 2.88", "N 2.93 -1.69 -2.88", "N 0.00 3.39 -2.88", "N -2.93 -1.69 -2.88", "N -2.93 -1.69 2.88"]}, "notes_on_the_results": {"doubts": ["In r²SCAN a form with the displaced host atom further from the guest, or the host further rearranged, lies up to 1.2 eV below the lowest compact form. It isn't the zero here, so the barrier may be too low by that much, or the defect may break up before it travels."]}, "warnings_in_any_run_including_those_set_aside": {"cutoff_below_recommended": "The cutoff of 420 eV is below the recommended 500 eV.", "changed_orbitals": "An atom's p, d or f electrons moved to other orbitals or atoms between two SCF runs."}, "run_times": ["a stretch of the search, which is many r²SCAN relaxations and elastic bands, in our DFT code, 2 runs (97 atoms): 2,152 to 3,865 s each on 16 vCPUs (AMD EPYC).", "r²SCAN single point, at the higher cutoff and on the finer mesh, in our DFT code, 2 runs (97 atoms): 292 to 319 s each on 16 vCPUs (AMD EPYC)."]}